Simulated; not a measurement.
{"title": "CF₃• taking H from (*C)₃CH, on diamond(111), with one H on each top C atom", "sort": "abstraction by a radical", "process": "chemical etching, by neutral molecules or atoms in a vacuum, with no ions, light or solvent", "equation": "(*C)₃CH + CF₃(g) → (*C)₃C• + CHF₃(g)", "notation": "A star marks an atom that is bound to the rest of the solid, a dot a dangling bond, and (g) one molecule or atom in the gas.", "surface": "diamond(111), with one H on each top C atom.", "molecules": ["CF₃, trifluoromethyl radical"], "series": [{"series": "A radical takes an atom from the surface (the surface: diamond(111), with one H on each top C atom; the site: 1; the bond: to H; the atom's end groups: H; the atom's bonds to the solid: 3)", "what_changes": "the etchant", "here": "CF₃"}, {"series": "A radical takes an atom from the surface (the etchant: CF₃; the atom's end groups: H; the atom's bonds to the solid: 3; the kind of bond: an end group's)", "what_changes": "the surface and its site", "here": "diamond(111), with one H on each top C atom; site 1; (*C)₃CH; bond to H"}], "method": {"slab": "The slab was cut from the bulk crystal, with 3 bilayers and an H-capped back. The lowest bilayer and its H are held. For this record DFT relaxed all but the 48 held atoms of the slab's 128 (C₉₆H₃₂), in a periodic cell of 10.06 by 10.06 Å at 120° (0.88 nm²) that is 22.5 Å high. The cell's sides and the held atoms' places were set beforehand, with our DFT code, another plane-wave PAW code.", "dft": "Plane-wave PAW DFT in VASP 6.6.1, with a cutoff of 500 eV, a 2×2 mesh of k-points shifted from Γ by 0.5 and 0.5 of a step, Gaussian smearing of 0.01 eV and a dipole correction. Each gas is one molecule in a box, at the same cutoff. The PAW datasets are VASP's C_GW_new, F_GW_new and H_GW, whose projectors are applied in real space on slabs. Structures were converged on r²SCAN+rVV10's own forces, to 0.03 eV/Å unless a doubt says otherwise, by our optimiser, in which a learned potential only chooses the next point. Each energy is then a single point from a fresh start, with its total moment held at a whole number. Where a closed shell on a slab had orbitals that polarise easily, or a narrow gap, a start with opposed moments was tried too, and a triplet if that won, if the gap was narrow or, in r²SCAN+rVV10, if one atom had filled and empty levels close together. A molecule with a small gap was tried at other total moments. Other methods began from r²SCAN+rVV10's moments, and on a slab kept an open shell's total. The lowest state is given, and that search can miss a lower one. The values in HSE06-D3(BJ), rev-vdW-DF2 and RPBE are such single points on r²SCAN+rVV10's structures, and not those methods' own minima or saddles. RPBE has no dispersion term, so can put a state that dispersion binds, as it does a large adsorbed molecule, far too high. Short launches in RPBE start each run, seed its spins, and print the charges of r²SCAN+rVV10's orbitals, which they then hold still. Their energies and forces, of which VASP can warn, aren't used. HSE06's exact exchange is on VASP's coarser grid (PRECFOCK = Fast), which by an estimate puts about 1% of such cases off by 0.02 to 0.05 eV, or over 10% of a small value.", "search": "Paths were searched with the potential PET-MAD (PET-MAD-S 1.6, learned from r²SCAN without spin), with D3(BJ) added. From 1 choice of reacting atoms it relaxed 98 poses with the bonds half made, tried to climb from 4 of them to saddles, and drove the bonds from 10 other starts, and found 12 paths, repeats included. 2 of the lowest paths were then tried in DFT. The record gives one that runs downhill from the gas if there is one, and otherwise the lowest, preferring those without side reactions. Each saddle has a negative curvature in DFT, and was followed down on both sides. A lower path, or another reaction altogether, may exist. Any barrier between the gas and the path's start wasn't searched for in DFT. Beside those counts, a second search from 24 new starts, with another learned potential, offered DFT one further path. The lowest product was also sought by a second search, from new starts.", "clusters": "A value “on a cluster” is the slab's in HSE06-D3(BJ), plus the named method's less HSE06-D3(BJ)'s on C5H10F3, which is cut from each structure around the reacting atoms, with H on its 9 cut bonds. A gas is its own cluster. Those runs are PySCF's, all-electron and scalar-relativistic (X2C), with density fitting and no counterpoise correction. The functionals are in x2c-TZVPPall with added diffuse functions, and the VV10 and rVV10 terms are evaluated on densities that were converged without them. CCSD(T) is on restricted Hartree–Fock orbitals in x2c-TZVPPall, with a frozen core, and without the empty natural orbitals that MP2 and HSE06 hardly fill. MP2 adds those orbitals and the step to x2c-QZVPPall with diffuse functions, without extrapolating. Whatever the cluster leaves out, such as most of a molecule's binding by dispersion, stays the hybrid's. As a test of the cut, the change from r²SCAN+rVV10 to HSE06-D3(BJ) in the barrier differs by 0.03 eV between cluster and slab, or 14% of that value. In six steps of deposition, ωB97M-V's values on a cluster lay a mean 0.07 eV (6%) from its values on the whole slab in our DFT code, mostly binding more, and 0.19 eV (25%) for one adsorption.", "zero_point_terms": "They are harmonic, from the vibrations of 9 atoms at and around the reacting bonds, with all the others held. DFT's are from central differences of 0.03 Å, which soften the turning of an X–H, so that a free H₂'s or HF's reads up to about 200i cm⁻¹. "}, "known_errors": ["For five abstractions of H from silanes and germane by H or Br atoms in the gas, whose measured activation energies are 0.03 to 0.22 eV, r²SCAN+rVV10 and HSE06-D3(BJ) gave no barrier, and CCSD(T) on r²SCAN+rVV10's paths was 67% too low, so all missed our mark. These checks, and any counts of repeated searches, are from calculations in our DFT code, another code. The quickest 26 of 28 steps that were searched afresh in both codes had the same sort of outcome, though in one a search found only a part of the path. Their r²SCAN+rVV10 barriers and other energies differed by a mean 0.018 eV (under 2%), and by at most 0.05 eV but for two reaction energies (0.13 and 0.28 eV), whose searches probably found different products. The other 2 weren't compared.", "In a random 44 steps with a whole barrier, a harder search from another seed moved that by a mean 0.04 eV (3%), and lowered no highest saddle by over 0.05 eV, but in two it found only a barrier 0.3 or 0.5 eV (5 or 48%) higher. Of eight with a partial or stray path, it lowered one by 1.05 eV (75% of those barriers' mean). Of 11 with no barrier, it gave a saddle in one. ", "Energies are electronic ones, extrapolated to no smearing, with no zero-point, thermal or entropy terms and no spin–orbit coupling. They hold for this slab and coverage, and the slab's size wasn't varied for this case."], "doubts": ["Semilocal DFT spreads an unpaired electron too widely, which usually lowers a radical's barriers, and can remove them."], "reacting_bonds": {"mechanism_searched": "The radical takes H from C, and leaves with it.", "site_and_mechanism": "directly", "bonds_to_form": ["C129–H113"], "bonds_to_break": ["C81–H113"]}, "outcome": "One saddle was found on the path. The step's largest rise is from the path's end to the products apart.", "values": [{"quantity": "barrier", "definition": "The energy of the saddle less that of intermediate 1.", "eV": {"r²SCAN+rVV10": 0.18, "CCSD(T) on a cluster": 0.43, "HSE06-D3(BJ)": 0.28, "rev-vdW-DF2": 0.12, "RPBE": 0.34, "ωB97M-V on a cluster": 0.38}, "agreement": "The slab's 3 methods with dispersion span 0.16 eV, or 89% of r²SCAN+rVV10's value.", "zero_point_term_to_add_eV": {"r²SCAN+rVV10": -0.15}}, {"quantity": "saddle's energy from the gas", "definition": "The energy of the saddle less that of the reactants apart. It's negative where the saddle lies below the gas's level.", "eV": {"r²SCAN+rVV10": -0.02, "CCSD(T) on a cluster": 0.29, "HSE06-D3(BJ)": 0.13, "rev-vdW-DF2": -0.07, "RPBE": 0.4, "ωB97M-V on a cluster": 0.23}, "agreement": "The slab's 3 methods with dispersion disagree on the sign, and span 0.20 eV.", "zero_point_term_to_add_eV": {"r²SCAN+rVV10": -0.15}}, {"quantity": "reverse barrier", "definition": "The energy of the saddle less that of the path's end.", "eV": {"r²SCAN+rVV10": 0.53, "CCSD(T) on a cluster": 0.78, "HSE06-D3(BJ)": 0.64, "rev-vdW-DF2": 0.45, "RPBE": 0.7, "ωB97M-V on a cluster": 0.74}, "agreement": "The slab's 3 methods with dispersion span 0.19 eV, or 36% of r²SCAN+rVV10's value.", "zero_point_term_to_add_eV": {"r²SCAN+rVV10": -0.16}}, {"quantity": "largest rise", "definition": "Each method's own largest rise from one state to a later one, between the reactants and the products, among the states that it calculated. In r²SCAN+rVV10 it's from the path's end to the products apart.", "eV": {"r²SCAN+rVV10": 0.3, "CCSD(T) on a cluster": 0.43, "HSE06-D3(BJ)": 0.28, "rev-vdW-DF2": 0.28, "RPBE": 0.4, "ωB97M-V on a cluster": 0.38}, "agreement": "The slab's 3 methods with dispersion span 0.02 eV, or 7% of r²SCAN+rVV10's value.", "zero_point_term_to_add_eV": {"r²SCAN+rVV10": 0.0}}, {"quantity": "adsorption energy", "definition": "The energy of intermediate 1 less that of the reactants apart. It's negative where the gas binds, before it reacts. Only places near the reacting sites were searched.", "eV": {"r²SCAN+rVV10": -0.2, "CCSD(T) on a cluster": -0.14, "HSE06-D3(BJ)": -0.15, "rev-vdW-DF2": -0.18, "RPBE": 0.07, "ωB97M-V on a cluster": -0.15}, "agreement": "The slab's 3 methods with dispersion agree on the sign, and span 0.05 eV, or 25% of r²SCAN+rVV10's value. RPBE, without dispersion, has the opposite sign to r²SCAN+rVV10.", "zero_point_term_to_add_eV": {"r²SCAN+rVV10": 0.0}}, {"quantity": "reaction energy", "definition": "The energy of the products apart less that of the reactants apart. It's negative where the step releases energy. The surface after was relaxed from this path's end, and may not be in its lowest form.", "eV": {"r²SCAN+rVV10": -0.25, "CCSD(T) on a cluster": -0.25, "HSE06-D3(BJ)": -0.24, "rev-vdW-DF2": -0.23, "RPBE": -0.32, "ωB97M-V on a cluster": -0.26}, "agreement": "The slab's 3 methods with dispersion agree on the sign, and span 0.02 eV, or 8% of r²SCAN+rVV10's value. RPBE, without dispersion, has the same sign as r²SCAN+rVV10.", "zero_point_term_to_add_eV": {"r²SCAN+rVV10": 0.01}}, {"quantity": "reaction energy before anything leaves", "definition": "The energy of the path's end less that of the reactants apart.", "eV": {"r²SCAN+rVV10": -0.55, "CCSD(T) on a cluster": -0.49, "HSE06-D3(BJ)": -0.5, "rev-vdW-DF2": -0.51, "RPBE": -0.29, "ωB97M-V on a cluster": -0.51}, "agreement": "The slab's 3 methods with dispersion agree on the sign, and span 0.05 eV, or 9% of r²SCAN+rVV10's value. RPBE, without dispersion, has the same sign as r²SCAN+rVV10.", "zero_point_term_to_add_eV": {"r²SCAN+rVV10": 0.01}}, {"quantity": "desorption energy of what leaves", "definition": "The energy of the products apart less that of the path's end. It includes the surface's relaxation afterwards, and no barrier to it was searched for.", "eV": {"r²SCAN+rVV10": 0.3, "CCSD(T) on a cluster": 0.24, "HSE06-D3(BJ)": 0.26, "rev-vdW-DF2": 0.28, "RPBE": -0.02, "ωB97M-V on a cluster": 0.25}, "agreement": "The slab's 3 methods with dispersion agree on the sign, and span 0.04 eV, or 13% of r²SCAN+rVV10's value.", "zero_point_term_to_add_eV": {"r²SCAN+rVV10": 0.0}}], "rate_constants": {"about": "log₁₀ of rates in s⁻¹ over one saddle at one site, by harmonic transition-state theory. Each takes its method's energies, and r²SCAN+rVV10's quantum vibrations of the atoms that the zero-point terms cover, with those under 50 cm⁻¹ raised to that. The spread is that of the methods with dispersion. It isn't the whole error, since tunnelling, other paths, anharmonic motion and the other atoms' entropy are left out. None is given where a barrier is too low for the theory, or from a molecule that the method binds by under 3kT. They haven't been checked against measurements, and aren't rates of growth or etching.", "tables": [{"of": "From the gas over the saddle. It's for a free site and an ideal gas at 1 Torr, and holds while adsorbed molecules mostly desorb again. None is given where they would mostly fill the site.", "rates": [{"celsius": 25, "log10_per_second": {"r²SCAN+rVV10": 3.9, "CCSD(T) on a cluster": -1.3, "HSE06-D3(BJ)": 1.4, "rev-vdW-DF2": 4.7, "RPBE": -3.2, "ωB97M-V on a cluster": -0.3}, "spread_in_decades": 6.0}, {"celsius": 250, "log10_per_second": {"r²SCAN+rVV10": 3.2, "CCSD(T) on a cluster": 0.3, "HSE06-D3(BJ)": 1.8, "rev-vdW-DF2": 3.7, "RPBE": -0.9, "ωB97M-V on a cluster": 0.8}, "spread_in_decades": 3.4}, {"celsius": 600, "log10_per_second": {"r²SCAN+rVV10": 3.1, "CCSD(T) on a cluster": 1.3, "HSE06-D3(BJ)": 2.2, "rev-vdW-DF2": 3.4, "RPBE": 0.7, "ωB97M-V on a cluster": 1.7}, "spread_in_decades": 2.1}]}, {"of": "From intermediate 1 over the saddle. The molecule can desorb instead, so this doesn't rank gases by how readily they react. Another stretch of the step rises by more than this barrier, so the whole step can be slower.", "rates": [{"celsius": 25, "log10_per_second": {"r²SCAN+rVV10": 11.0, "CCSD(T) on a cluster": 6.9, "HSE06-D3(BJ)": 9.4, "rev-vdW-DF2": null, "RPBE": null, "ωB97M-V on a cluster": 7.8}}, {"celsius": 250, "log10_per_second": {"r²SCAN+rVV10": 11.4, "CCSD(T) on a cluster": 9.0, "HSE06-D3(BJ)": 10.4, "rev-vdW-DF2": null, "RPBE": null, "ωB97M-V on a cluster": 9.5}}]}, {"of": "Backwards from the path's end over the saddle. The molecule can desorb instead, so this doesn't rank gases by how readily they react.", "rates": [{"celsius": 25, "log10_per_second": {"r²SCAN+rVV10": 5.6, "CCSD(T) on a cluster": 1.3, "HSE06-D3(BJ)": 3.7, "rev-vdW-DF2": 6.9, "RPBE": null, "ωB97M-V on a cluster": 2.0}, "spread_in_decades": 5.6}, {"celsius": 250, "log10_per_second": {"r²SCAN+rVV10": 8.3, "CCSD(T) on a cluster": 5.9, "HSE06-D3(BJ)": 7.3, "rev-vdW-DF2": 9.1, "RPBE": null, "ωB97M-V on a cluster": 6.3}, "spread_in_decades": 3.2}, {"celsius": 600, "log10_per_second": {"r²SCAN+rVV10": 9.9, "CCSD(T) on a cluster": 8.4, "HSE06-D3(BJ)": 9.2, "rev-vdW-DF2": 10.3, "RPBE": null, "ωB97M-V on a cluster": 8.6}, "spread_in_decades": 1.9}]}]}, "notes": ["Where two minima follow each other on the path, the saddle between them wasn't located. They can differ in conformation or in bonding.", "A separate search over sites and conformers found no product of this equation alone that lies more than 0.05 eV below this path's.", "In the potential, 7 of the 12 paths that were found reached the product with no saddle."], "states": {"about": "All of these are r²SCAN+rVV10's, unless a key names another method. An atom's number is its place in the cell, and a bonded neighbour is any atom within about 1.3 times the sum of the covalent radii, which at a saddle can be a mere contact. Energies count from the surface before the step, with any arriving gas far away. An imaginary wavenumber is from DFT's curvature along a direction that the optimiser's model gave, so its size is roughly a lower limit. Stiff vibrations are the harmonic ones above 1300 cm⁻¹, of the atoms around the reacting bonds alone. An atom's moment is that within its Voronoi cell. A slab's gap and edges are those of the whole thin slab at its k-points, surface states and underside included, so they aren't the material's own. Those points omit Γ, so they can overstate even the slab's gap, and serve only to compare states. Where a molecule has no bound empty level, its LUMO is a state of its box. The dipole is the whole cell's, and is positive where its positive end is on top. Bader's charges are from VASP's smooth valence density, in basins that critic2 found, and in tests lay up to 0.23 e from those of our DFT code (about 6% of Si's, and 10% of H's). ", "in_order": [{"state": "the surface before the step", "is": "a minimum", "lengths_Å": {"C81–H113": 1.11}, "stiff_vibrations_per_cm": [1313, 1314, 2924], "bonded_neighbours_Å": {"C81": "H113 1.11, C80 1.53, C65 1.53, C77 1.53", "H113": "C81 1.11"}, "bader_charges_e": {"C81": 0.02, "H113": -0.03}, "gap_eV": {"r²SCAN+rVV10": 3.38, "HSE06-D3(BJ)": 3.75}, "band_edges_from_the_vacuum_eV": {"r²SCAN+rVV10": {"highest_filled": -3.98, "lowest_empty": -0.59}, "HSE06-D3(BJ)": {"highest_filled": -4.41, "lowest_empty": -0.66}}, "dipole_e_Å": -0.03}, {"state": "the arriving gas", "is": "a molecule of CF₃", "bonded_neighbours_Å": {"C129": "F130 1.32, F131 1.32, F132 1.32"}, "bader_charges_e": {"C129": 1.97}, "moments_muB": {"molecule": 1.0, "C129": 0.73}, "homo_lumo_gap_eV": {"r²SCAN+rVV10": 3.85, "HSE06-D3(BJ)": 4.78}}, {"state": "the path's start", "is": "a minimum", "energy_eV": -0.2, "lengths_Å": {"C129–H113": 2.56, "C81–H113": 1.11}}, {"state": "intermediate 1", "is": "a minimum", "energy_eV": -0.2, "lengths_Å": {"C129–H113": 2.59, "C81–H113": 1.11}, "stiff_vibrations_per_cm": [1303, 1308, 2916], "bonded_neighbours_Å": {"C81": "H113 1.11, C65 1.53, C77 1.53, C80 1.53", "H113": "C81 1.11", "C129": "F132 1.32, F131 1.32, F130 1.32"}, "bader_charges_e": {"C81": 0.01, "H113": -0.03, "C129": 1.96}, "moments_muB": {"cell": 1.0, "C129": 0.68}, "gap_eV": {"r²SCAN+rVV10": 1.07, "HSE06-D3(BJ)": 1.63}, "dipole_e_Å": -0.12}, {"state": "the saddle", "is": "a saddle", "energy_eV": -0.02, "lengths_Å": {"C129–H113": 1.48, "C81–H113": 1.29}, "angles_deg": {"C81–H113–C129": 180}, "imaginary_wavenumber_per_cm": 1229, "stiff_vibrations_per_cm": [1373, 1373], "bonded_neighbours_Å": {"C81": "H113 1.29, C80 1.52, C77 1.52, C65 1.52", "H113": "C81 1.29", "C129": "F132 1.34, F131 1.34, F130 1.34"}, "bader_charges_e": {"C81": -0.1, "H113": 0.14, "C129": 1.8}, "moments_muB": {"cell": 1.0, "C129": 0.34, "C81": 0.28}, "gap_eV": {"r²SCAN+rVV10": 1.2, "HSE06-D3(BJ)": 1.97}, "dipole_e_Å": -0.35}, {"state": "the path's end", "is": "a minimum", "energy_eV": -0.55, "lengths_Å": {"C129–H113": 1.1, "C81–H113": 2.27}, "stiff_vibrations_per_cm": [1396, 1396, 2962], "bonded_neighbours_Å": {"C81": "C65 1.50, C80 1.50, C77 1.50", "H113": "C129 1.10", "C129": "H113 1.10, F130 1.34, F131 1.34, F132 1.34"}, "bader_charges_e": {"C81": -0.11, "H113": 0.17, "C129": 1.81}, "moments_muB": {"cell": 1.0, "C81": 0.64}, "gap_eV": {"r²SCAN+rVV10": 2.04, "HSE06-D3(BJ)": 2.82}, "dipole_e_Å": -0.4}, {"state": "the surface after the step", "is": "a minimum", "bonded_neighbours_Å": {"C81": "C65 1.50, C77 1.50, C80 1.50"}, "bader_charges_e": {"C81": -0.09}, "moments_muB": {"cell": 1.0, "C81": 0.72}, "gap_eV": {"r²SCAN+rVV10": 2.27, "HSE06-D3(BJ)": 3.02}, "band_edges_from_the_vacuum_eV": {"r²SCAN+rVV10": {"highest_filled": -4.11, "lowest_empty": -1.83}, "HSE06-D3(BJ)": {"highest_filled": -4.52, "lowest_empty": -1.51}}, "dipole_e_Å": -0.09}, {"state": "the leaving gas", "is": "a molecule of CHF₃", "lengths_Å": {"C129–H113": 1.09}, "stiff_vibrations_per_cm": [1367, 1367, 3102], "bonded_neighbours_Å": {"H113": "C129 1.09", "C129": "H113 1.09, F131 1.34, F132 1.34, F130 1.34"}, "bader_charges_e": {"H113": 0.11, "C129": 1.89}, "homo_lumo_gap_eV": {"r²SCAN+rVV10": 9.8, "HSE06-D3(BJ)": 10.61}}]}, "structures": {"about": "Positions in Å of the reacting groups and the atoms that hold them, with the vacuum along +z. The minima and saddles are r²SCAN+rVV10's. The slab is periodic in its plane, so two bonded atoms may be printed a cell apart.", "the path's start": "C65 2.52 5.81 11.21; C77 0.00 5.81 11.21; C80 1.26 3.63 11.21; C81 1.26 5.08 11.70; H113 1.26 5.09 12.80; C129 1.34 6.12 15.15; F130 1.41 7.40 15.49; F131 0.19 5.59 15.55; F132 2.37 5.44 15.63", "the saddle": "C65 2.52 5.81 11.22; C77 0.00 5.81 11.22; C80 1.26 3.63 11.22; C81 1.26 5.08 11.66; H113 1.26 5.08 12.95; C129 1.26 5.09 14.43; F130 1.37 6.34 14.90; F131 0.12 4.56 14.90; F132 2.29 4.37 14.90", "the path's end": "C65 2.51 5.81 11.22; C77 0.00 5.81 11.23; C80 1.26 3.63 11.22; C81 1.26 5.08 11.60; H113 1.29 5.04 13.86; C129 1.32 5.00 14.96; F130 1.41 6.24 15.48; F131 0.22 4.42 15.45; F132 2.38 4.30 15.39"}, "run_times": ["search for the step's paths with the learned potential PET-MAD and D3(BJ) (132 atoms): 808 s on 16 vCPUs (AMD EPYC).", "starts for a second search with the learned potential PET-MAD and D3(BJ) (132 atoms): 164 s on 8 vCPUs (AMD EPYC).", "searches for saddles and their ends with a learned potential, and not DFT (132 atoms): 10 s on one shared H100.", "single points on a second search's paths with the learned potential PET-MAD and D3(BJ) (132 atoms): 62 s on 4 vCPUs (AMD EPYC).", "search for the lowest product with the learned potential PET-MAD and D3(BJ) (132 atoms): 149 s on 16 vCPUs (AMD EPYC).", "first guesses at the step's saddles with the learned potential PET-MAD and D3(BJ) (132 atoms): 172 s on 16 vCPUs (AMD EPYC).", "relaxations with a learned potential, and not DFT (127 atoms): 9 s on one shared H100.", "checks of the proposed structures with the learned potential PET-MAD and D3(BJ) (132 atoms): 34 s on 8 vCPUs (AMD EPYC).", "single points of a molecule or a capped cluster in HSE06-D3(BJ), ωB97M-V, r²SCAN+rVV10, in a triple-zeta basis, in PySCF, 7 runs (4 to 18 atoms): 27 to 229 s each on 8 vCPUs (AMD EPYC, Intel Xeon).", "CCSD(T) of a molecule or a capped cluster in a triple-zeta basis, with MP2 in a quadruple-zeta one, in PySCF, 4 runs (4 to 14 atoms): 24 to 148 s each on 8 vCPUs (AMD EPYC, Intel Xeon).", "CCSD(T) of a molecule or a capped cluster in a triple-zeta basis, with MP2 in a quadruple-zeta one, in PySCF, 3 runs (18 atoms): 2,197 to 2,474 s each on 16 vCPUs (AMD EPYC, Intel Xeon)."]}